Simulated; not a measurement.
{"formula": "Ba3Zn2Bi2Sb2", "space_group": "C2/m", "property": "relaxed structure and formation energy", "method": {"name": "r²SCAN+rVV10", "program": "dft"}, "notes": ["A learned potential took the relaxation's first steps, and DFT finished it. No distortion of lower symmetry was looked for, except any that an order of spins or orbitals brings, so the crystal may be unstable against one.", "The values with spin–orbit coupling rest on a further run, with no atom moved. All the others leave it out.", "The hull is built from a list of measured and predicted phases of these elements, in the same method. Most of those were relaxed by a learned potential and then loosely by DFT, which in a few left the potential's cell as it was.", "Without spin–orbit coupling, which lowers free atoms of Tl, Pb, Bi and Po, the cohesive energy is too high.", "The states at the Fermi level are averaged over about 0.1 eV.", "A label such as Ba1 counts that element's sites, in the structure's order.", "Our list of phases has no other structure of this formula, so none was compared."], "values": {"formation_energy_eV_per_atom": -0.853, "energy_above_hull_meV_per_atom": 29, "cohesive_energy_eV_per_atom": 3.16, "band_gap_eV": 0.0, "states_at_fermi_level_per_eV_per_atom": 0.16, "unenhanced_sommerfeld_coefficient_mJ_per_K2_per_mol_of_atoms": 0.39, "density_g_per_cm3": 6.54, "volume_Å3_per_atom": 33.96, "magnetic_order": "none", "formation_energy_with_spin_orbit_eV_per_atom": -0.849, "band_gap_with_spin_orbit_eV": 0.0, "states_at_fermi_level_with_spin_orbit_per_eV_per_atom": 0.19, "dimensions_of_bonding": 3, "is_polar": false, "nearest_neighbours_Å": {"Zn–Sb": 2.78, "Zn–Bi": 2.86, "Ba–Bi": 3.42}, "neighbours": {"Ba1": "2 Bi at 3.42 Å, 4 Sb at 3.42 Å and 4 Zn at 3.94 Å", "Ba2": "3 Bi (2 at 3.54 and 1 at 3.88 Å), 3 Zn (2 at 3.54 and 1 at 3.76 Å) and 4 Sb (2 at 3.63 and 2 at 3.67 Å) [1 more Bi at 4.07 Å]", "Zn": "1 Sb at 2.78 Å, 3 Bi at 2.86 Å, 5 Ba (2 at 3.54, 1 at 3.76 and 2 at 3.94 Å) and 2 Zn at 3.74 Å", "Bi": "3 Zn at 2.86 Å and 4 Ba (1 at 3.42, 2 at 3.54 and 1 at 3.88 Å) [1 more Ba at 4.07 Å]", "Sb": "1 Zn at 2.78 Å, 1 Sb at 2.83 Å (Zn–Sb–Sb 114°) and 6 Ba (2 at 3.42, 2 at 3.63 and 2 at 3.67 Å)"}, "lowest_mixture_of_other_formulas": [{"formula": "BaZn2Sb2", "space_group": "Pnma", "share_of_atoms": 0.333, "formation_energy_eV_per_atom": -0.667, "structure_is_from": "the Materials Project"}, {"formula": "Ba2Bi3", "space_group": "Immm", "share_of_atoms": 0.222, "formation_energy_eV_per_atom": -0.952, "structure_is_from": "the Materials Project"}, {"formula": "Ba2ZnBi2", "space_group": "Ibam", "share_of_atoms": 0.222, "formation_energy_eV_per_atom": -0.938, "structure_is_from": "the Materials Project"}, {"formula": "Ba2ZnSb2", "space_group": "Ibam", "share_of_atoms": 0.222, "formation_energy_eV_per_atom": -1.075, "structure_is_from": "the Materials Project"}], "energy_above_that_mixture_meV_per_atom": 29}, "structure": {"cell": {"a": 17.979, "b": 4.838, "c": 7.654, "beta": 113.34}, "sites": [["Ba", "2a", 0, 0, 0], ["Ba", "4i", 0.1411, 0, 0.6015], ["Zn", "4i", 0.3346, 0, 0.0416], ["Bi", "4i", 0.2069, 0, 0.1757], ["Sb", "4i", 0.4932, 0, 0.3096]], "relaxed_in": "r²SCAN+rVV10", "before_relaxation": {"source": "a calculated one from the Open Quantum Materials Database", "space_group": "C2/m", "cell": {"a": 18.221, "b": 4.895, "c": 7.739, "beta": 113.2}, "sites": [["Ba", "2a", 0, 0, 0], ["Ba", "4i", 0.1391, 0, 0.6055], ["Zn", "4i", 0.3343, 0, 0.0391], ["Bi", "4i", 0.2072, 0, 0.179], ["Sb", "4i", 0.4935, 0, 0.3086]]}}, "notes_on_the_results": {"notes": ["The formation energy is relative to bcc Ba, hcp Zn, rhombohedral Bi and rhombohedral Sb.", "No moments survive from a start with parallel spins.", "It has no gap, as the valence and conduction bands overlap, by at least 0.26 eV.", "With spin–orbit coupling it has no gap, as the valence and conduction bands overlap by at least 0.47 eV. Without it there is none, as they overlap by at least 0.26 eV. The two overlaps come from different k-points, so a change in them needn't all be the coupling's."], "on_the_method": {"known_error": "On compounds with a large volume per atom in our tests, it missed measured formation enthalpies by 0.06 eV per atom and volumes by 1.7% on average. Its competing phases and elements may have used any of our builds. Put on one zero, their energies agreed within 0.13 meV per atom in nine of ten, but about one magnetic run in fifty ended in another state."}}, "run_times": {"relaxation_and_ground_state": ["The learned potential PET-MAD, first guess at the structure, which DFT may not use (9 atoms): 13 s on 4 vCPUs (Intel Xeon).", "r²SCAN+rVV10 single point, 2 runs (9 atoms): 13 s (36 k-points, spin-polarised) and 15 s (135 k-points, light settings) on 4 vCPUs (AMD EPYC).", "r²SCAN+rVV10 single point, 2 runs (9 atoms): 11 s (135 k-points, spin-polarised, light settings) and 14 s (320 k-points) on 16 vCPUs (AMD EPYC).", "r²SCAN+rVV10 relaxation (9 atoms, 135 k-points, 6 steps): 16 s on 16 vCPUs (AMD EPYC).", "r²SCAN+rVV10 single point with band energies, 3 runs (9 atoms, 160 k-points): from 12 s (bands at 61 k-points) to 23 s (bands at 214 k-points) on 16 vCPUs (AMD EPYC), summing to 48 s.", "r²SCAN+rVV10 single point with density of states (9 atoms, 72 k-points, 576-point k-mesh for the density of states): 8 s on 16 vCPUs (AMD EPYC).", "r²SCAN+rVV10+SOC single point with density of states (9 atoms, 72 k-points, 576-point k-mesh for the density of states): 44 s on 16 vCPUs (AMD EPYC).", "r²SCAN+rVV10+SOC single point with band energies (9 atoms, 72 k-points, bands at 13 k-points): 18 s on 16 vCPUs (AMD EPYC).", "Together these used 45 vCPU-minutes."]}}